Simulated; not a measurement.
{"title": "A matched pair for the selective deposition of Mo: Mo(PhEt)₂, with Hacac as the inhibitor, on Mo(110) and on SiO₂", "precursor": "Mo(PhEt)₂ [bis(ethylbenzene)molybdenum]", "inhibitor": "Hacac [acetylacetone (enol)]", "co-reactant": "H₂ [hydrogen]", "series": ["Selective deposition: each precursor, after Hacac [acetylacetone (enol)], on two surfaces. The first is bare Mo(110), and the second is amorphous SiO₂ with 4.1 OH per nm²", "Selective deposition: Mo(PhEt)₂ [bis(ethylbenzene)molybdenum], after each inhibitor, on two surfaces. The first is bare Mo(110), and the second is amorphous SiO₂ with 4.1 OH per nm²"], "method": "Plane-wave PAW DFT, on periodic slabs. Learned potentials quenched any glass and proposed the poses and paths, and r²SCAN+rVV10 refined the lowest, so it gives the structures, bond lengths and charges. The other functionals' energies are single points on those structures, with hybrids only where the slab has a gap. A lower pose or path may exist, and only a few sorts of first reaction were searched. On a layer those were up to three sorts at what is left of the surface, and one attack on the inhibitor.", "known_errors": "Such calculations failed our test of whether they predict a measured selectivity. A kinetic rule, which we fixed beforehand, turned their energies into a call of growth on one surface, on the other, or with no selectivity. It was right for 22 of 50 published cases (44%), where always saying “no selectivity” is right for 25. Of the 25 selective cases it got 6 and had 3 backwards, and it called 9 of the other 25 selective. Where all the functionals agreed it was right for 19 of 38. On 24 further cases it got 11, as does that same guess. This tests the slabs, the energies and that rule together, and says nothing of any one energy's accuracy. The simpler comparisons of rates that are given here weren't tested themselves, and neither they nor the methods' agreement should be read as a forecast of whether or where a film grows. Each surface is one small, ideal patch, which is taken to stay as it is. A rate is that of the most reactive site that was found, however scarce, so a face with few such sites can seem as reactive as one with many. Steps, grain boundaries, dirt, later reactions, the precursor's decomposition in the gas and the growth of nuclei are left out, so a ratio of first steps' rates isn't a film's selectivity. This method's transition states missed our check against measurements: r²SCAN+rVV10 put 18 of 19, mostly of small molecules on silicon and metals, lower against the gas than experiments do, and was off by 0.38 eV on average (76% of their mean size, or 3.7 decades in a rate at 250 °C), and rev-vdW-DF2 by 0.30 eV (59%). A second check judged r²SCAN+rVV10's mean errors by pass marks that we fixed beforehand. Its measurements are mostly of small molecules, and its desorptions mostly of weakly bound ones, near 200 K. The 55 free-energy barriers to desorption from metals were 22% off, mostly too high, which passes, but is no better than guessing one value for all (rev-vdW-DF2 was 30% off, mostly too low, and misses). Without Au and Ag r²SCAN+rVV10's error is 32%, which would miss. The 31 on bare oxides and graphite were 18% off, which passes (rev-vdW-DF2 was 29% off, and misses). The 20 prefactors of desorption were 1.5 decades off, mostly too high, which only just passes, but is no better than guessing one value for all. The 16 free-energy barriers to a first reaction on metals were 26% off, mostly too low, which misses (rev-vdW-DF2 was 26% off, mostly too low, and misses). The 14 free-energy barriers to a layer's decomposition on metals were 51% off, mostly too high, which misses, and is no better than guessing one value for all (rev-vdW-DF2 was 50% off, and misses). The worst was four times too high, in a perfect layer that left its fragments no free site, and 3 more layers gave no value. The 10 chances that a precursor reacts at a collision were 4.2 decades off, too high in 8, which misses, and is no better than guessing one value for all (rev-vdW-DF2 was 4.0 decades off, too high in 8, and misses). About half of those references are our estimates from the dose that saturates a face, whereas the calculation is for its best site. The 12 chances that H₂ or CH₄ reacts at a collision with a metal were 1.6 decades off, too high in 12, which passes (rev-vdW-DF2 was 1.0 decades off, too high in 10, and passes). The 43 full layers' densities were 27% off, which misses. On metals the outcome was right for 42 of 43 molecules that react on heating, and 18 of 27 that leave whole, which misses. Another 5 of its slowest cases hadn't ended. No rate was checked for a precursor of Mo, Ru or Hf, on a native oxide, or for any precursor on a layer. The SiO₂ slab isn't in its lowest form. The values here count from the slab as it was prepared, unless they say otherwise.", "definitions": "Energies are electronic ones, in eV, with no zero-point term. A binding energy, a top and a reaction energy count from the surface and the molecule apart, and are negative where they lie lower. A reaction's top is its highest saddle, or what stands in for one, and its products may lie higher still. Its barrier is that top above the whole molecule's bound state, as it's given. No barrier was searched between that state and the gas or a path's start, so the desorption barrier is taken as the binding's size. A reaction's values are those of the site where its path was followed, and its product may lie lower at another. A table of the fastest reaction's rates takes each method's own fastest at each temperature. But on a layer each reaction's way in from the gas was followed too, and gives the top where it's the harder step. A layer's loss counts from the intact layer, with any co-reactant apart. It's that of one of the better-held molecules, so a weaker one may go sooner, and the last ones later. A method that has no value for it is given r²SCAN+rVV10's in the fates. Those and the uptakes are a freshly dosed layer's, before any co-reactant. A star marks what is bound to the surface, and ·H a molecule or ligand that has taken up a hydrogen.", "rates": {"about": "Rates are by transition-state theory, from each named method's energies on r²SCAN+rVV10's structures, with a value for each temperature. The spread is the range of the methods' logarithms. rev-vdW-DF2 and optB88-vdW are close kin, so their agreement shows little. Gases are ideal, with their translation, rigid rotation, symmetry number and spin. Calculated vibrations are r²SCAN+rVV10's harmonic ones, of the whole molecule and of the surface's light atoms that it engages. A small imaginary one counts as real, and any under 50 cm⁻¹ is raised to that. Estimated vibrations come from a rule of ours, which turns a gas's rigid motions into soft vibrations and is fitted to calculated ones, so their prefactors are only typical ones. On 919 calculated states, most of them outside that fit, it misses the free energy's thermal part by 12% on average (about 13-fold in a rate at 280 °C), and by far more with bulky ligands, so it's shifted to match a like calculated state where there is one. For a bulky precursor that is bonded or reacting on an insulator's layer, that shift instead comes from fits of ours to how tightly its structure is held, made on about 4,000 calculated states. With each face left out in turn, they miss those states' thermal part by 5% on average (about threefold in a rate at 250 °C). They're less sure in the most crowded states, and at a top that is no saddle. On a conductor's layer the same fits are used, and are less sure, since they were made on insulators. They're corrected there by half of their mean miss on the clean face, for that precursor or else for others. Every site is taken to cover 0.2 nm², to match the calculated one, to ignore its neighbours and to trap each molecule that strikes it while it's empty. Desorption follows from that by detailed balance. “At once” marks a constant over kT/h, about 10¹³ s⁻¹, where this theory fails and no spread is given. A reaction's rate is how fast an unreacted site is converted for good, if that were its only reaction. A product can fall back until its by-product leaves, or until a further step uses it up, which is assumed to take a second. Only the time that a site spends unreacted is counted, so a rate can exceed that step's. A layer's group that leaves as a molecule counts as lost only once it's in the gas. An H atom that splits off an arriving molecule on a metal is assumed not to return. The rate includes the wait for a molecule, so it can't exceed the collisions, and methods that all reach that limit may still differ on the barrier. Tunnelling, other conformers and a weakly bound molecule's free gliding are left out, so the spread isn't the whole error. These are single steps on an ideal face, and not rates of growth.", "celsius": [150, 250, 350], "pressures_Pa": {"precursor": 10, "inhibitor": 100, "co-reactant": 100}}, "surfaces": {"Mo(110)": {"is": "bare Mo(110)", "work_function_eV": {"r²SCAN+rVV10": 4.74}}, "SiO₂": {"is": "amorphous SiO₂ with 4.1 OH per nm²", "note": "This is one patch of 1.5 nm² of one glass, whose sites differ from each other and from other patches'. It has strained small rings, and hollows about 5 Å deep.", "slab's_band_edges_from_the_vacuum_eV": {"r²SCAN+rVV10": {"highest_filled": -8.15, "lowest_empty": -1.93}, "HSE06-D3(BJ)": {"highest_filled": -9.09, "lowest_empty": -1.75}}}}, "precursor_on_the_clean_surfaces": {"SiO₂": {"whole_molecule": {"held_by": "no bond or hydrogen bond, going by distances", "shortest_distances_Å": {"its Mo to the face's H": 2.83}, "bader_charge_of_the_bound_molecule_e": 0.12, "binding_energy_eV": {"r²SCAN+rVV10": -1.25, "rev-vdW-DF2": -1.07, "optB88-vdW": -1.46, "HSE06-D3(BJ)": -1.32, "ωB97M-V": -1.36, "spread": "0.39 eV (31%)"}, "vibrations": "calculated", "desorption": {"log10_prefactor_per_second_at_250_C": 18.4, "log10_rate_constant_per_second": {"r²SCAN+rVV10": [5.3, 7.8, 9.5], "rev-vdW-DF2": [7.4, 9.5, 10.9], "optB88-vdW": [2.8, 5.8, 7.8], "HSE06-D3(BJ)": [4.4, 7.1, 8.9], "ωB97M-V": [4.0, 6.8, 8.6], "spread": [4.6, 3.7, 3.1]}}}, "fastest_reaction_by_r²SCAN+rVV10_at_250_C": {"equation": "O–H* + Mo(PhEt)₂ → O–Mo(PhEt)(PhEt·H)*", "doubts": ["Its top is the highest structure on the lowest way through all that DFT's search calculated, and may be no true saddle.", "Some of these results are doubtful; see the notes after them."], "sort": "addition of the face's O–H to its PhEt ligand and its Mo", "lengths_at_its_top_Å": {"O–H, parting": 2.18, "H–C, forming": 1.13, "Mo–O, forming": 3.33}, "bader_charge_of_the_gas's_atoms_at_its_end_e": 0.81, "reaction_energy_eV": {"r²SCAN+rVV10": -1.13, "rev-vdW-DF2": -1.01, "optB88-vdW": -1.49, "HSE06-D3(BJ)": -1.05, "spread": "0.48 eV (42%)"}, "vibrations": "calculated", "log10_prefactor_per_second_at_250_C": 12.7, "notes_on_the_results": {"doubts": ["An approximate top stands in for its transition state, so its rate is rough. By r²SCAN+rVV10 at 250 °C its product mostly falls back, so its rate rests on the assumed further step, and would be higher if that is quicker.", "Its reaction energy is that of a lower form of the product, to which no way was calculated."]}}, "other_reactions": [{"equation": "Mo(PhEt)₂ → Mo(PhEt)* + PhEt", "doubts": ["Some of these results are doubtful; see the notes after them."], "r²SCAN+rVV10": {"reaction_energy_with_the_by_product_in_the_gas_eV": 1.58}, "notes_on_the_results": {"doubts": ["Its top is a constrained structure, and no saddle."]}}]}}, "inhibitor_on_the_clean_surfaces": {"Mo(110)": {"cell": "1.12 nm², 64 atoms before the gas, 3×3 k-points and 540 eV", "whole_molecule": {"held_by": "2 bonds between its O and the face's Mo and 6 bonds between its C and the face's Mo", "shortest_distances_Å": {"its O to the face's Mo": 2.04, "its C to the face's Mo": 2.22}, "its_most_stretched_bond": "C–O, by 10%", "bader_charge_of_the_bound_molecule_e": -1.25, "binding_energy_eV": {"r²SCAN+rVV10": -2.92, "rev-vdW-DF2": -2.55, "optB88-vdW": -2.43, "spread": "0.49 eV (17%)"}, "vibrations": "calculated", "desorption": {"log10_prefactor_per_second_at_250_C": 20.3, "log10_rate_constant_per_second": {"r²SCAN+rVV10": [-14.8, -8.1, -3.6], "rev-vdW-DF2": [-10.4, -4.5, -0.5], "optB88-vdW": [-9.0, -3.3, 0.4], "spread": [5.8, 4.8, 4.0]}}}, "fastest_reaction_by_r²SCAN+rVV10_at_250_C": {"equation": "Hacac → C₅H₇O₂* + H*, by C–H scission", "doubts": ["Some of these results are doubtful; see the notes after them."], "sort": "scission of one of its C–H bonds", "lengths_at_its_top_Å": {"C–H, parting": 1.49}, "bader_charge_of_the_gas's_atoms_at_its_end_e": -1.76, "vibrations": "calculated", "log10_prefactor_per_second_at_250_C": 13.2, "notes_on_the_results": {"doubts": ["Its reaction energy is that of a lower form of the product, to which no way was calculated."]}}, "other_reactions": [{"equation": "Hacac → acac* + H*, by O–H scission"}]}, "SiO₂": {"whole_molecule": {"held_by": "1 hydrogen bond between its O and the face's H", "shortest_distances_Å": {"its O to the face's H": 1.67}, "bader_charge_of_the_bound_molecule_e": 0.05, "binding_energy_eV": {"r²SCAN+rVV10": -1.15, "rev-vdW-DF2": -1.07, "optB88-vdW": -1.32, "HSE06-D3(BJ)": -1.18, "ωB97M-V": -1.15, "spread": "0.25 eV (22%)"}, "vibrations": "calculated", "desorption": {"log10_prefactor_per_second_at_250_C": 18.1, "log10_rate_constant_per_second": {"r²SCAN+rVV10": [5.5, 7.9, 9.5], "rev-vdW-DF2": [6.5, 8.7, 10.2], "optB88-vdW": [3.5, 6.3, 8.2], "HSE06-D3(BJ)": [5.1, 7.6, 9.3], "ωB97M-V": [5.5, 7.9, 9.6], "spread": [3.0, 2.4, 2.0]}}}, "fastest_reaction_by_r²SCAN+rVV10_at_250_C": {"equation": "OH* + Hacac → acac* + H₂O", "doubts": ["Some of these results are doubtful; see the notes after them."], "sort": "condensation of its O–H with the face's O–H group", "lengths_at_its_top_Å": {"O–H, parting": 1.37, "Si–O, parting": 1.82, "H–O, forming": 1.07, "Si–O, forming": 1.77}, "desorption_barrier_of_the_by_product_eV": {"r²SCAN+rVV10": 0.53, "rev-vdW-DF2": 0.36, "optB88-vdW": 0.45, "HSE06-D3(BJ)": 0.33, "ωB97M-V": 0.49, "spread": "0.20 eV (38%)"}, "vibrations": "calculated", "log10_prefactor_per_second_at_250_C": 11.8, "notes_on_the_results": {"doubts": ["A stretch of its way has no located saddle, and a higher one may lie there."]}}, "other_reactions": [{"equation": "Hacac → acac* + H*, by O–H scission, opening one of the face's Si–O bonds", "notes_on_the_results": {"doubts": ["At 250 °C its product mostly falls back."]}}]}}, "inhibitor_layers": {"Mo(110)": {"form": "a layer of C₅H₇O₂ from Hacac, held by C–Mo and O–Mo bonds (Hacac → C₅H₇O₂* + ½ H₂)", "height_Å": 4.3, "bonds_to_the_face": {"C–Mo": {"for_each_molecule": 4.0, "mean_Å": 2.37}, "O–Mo": {"for_each_molecule": 4.6, "mean_Å": 2.19}}, "share_of_the_face_hidden_from_above": 0.97, "widest_opening_from_above_Å": 0.9, "widest_opening_with_one_missing_Å": 2.8, "energy_of_adding_the_first_eV": {"r²SCAN+rVV10": -3.29, "rev-vdW-DF2": -3.01, "optB88-vdW": -2.99, "spread": "0.30 eV (9%)"}, "loss_by_H₂": {"equation": "C₅H₇O₂* + H₂ → Hacac + H*", "doubts": ["Some of these results are doubtful; see the notes after them."], "reaction_energy_with_the_by_product_in_the_gas_eV": {"r²SCAN+rVV10": 1.3, "rev-vdW-DF2": 1.06, "optB88-vdW": 1.21, "spread": "0.24 eV (18%)"}, "vibrations": "calculated", "log10_rate_per_molecule_per_second": {"r²SCAN+rVV10": [-5.8, -3.1, -1.9], "rev-vdW-DF2": [-5.5, -3.8, -2.6], "optB88-vdW": [-6.2, -4.4, -3.1], "spread": [0.7, 1.3, 1.2]}, "notes_on_the_results": {"doubts": ["The layer is crowded, in that its weakest molecule gains 2.1 eV less than a lone one in r²SCAN+rVV10. Any one molecule's loss can relieve that, so a fast loss may only thin the layer."]}}}, "SiO₂": {"doubts": ["Some of these results are doubtful; see the notes after them."], "molecules_in_the_cell": 1, "molecules_per_nm2": 0.7, "height_Å": 4.3, "bonds_to_the_face": {"O–Si": {"for_each_molecule": 2.0, "mean_Å": 1.82}}, "hydrogen_bonds": {"the face's O–H to its O": {"for_each_molecule": 1.0, "mean_Å": 1.97}}, "share_of_the_face_hidden_from_above": 0.24, "widest_opening_from_above_Å": 8.0, "face's_protons_left_in_the_cell": {"O–H": 7}, "energy_of_adding_the_first_eV": {"r²SCAN+rVV10": -1.19, "rev-vdW-DF2": -1.0, "optB88-vdW": -1.19, "HSE06-D3(BJ)": -1.16, "ωB97M-V": -1.25, "spread": "0.25 eV (21%)"}, "notes_on_the_results": {"doubts": ["By r²SCAN+rVV10 this form wouldn't be taken up in 100 s at 100 Pa and then stay for a second, between 100 and 300 °C, so the layer may not form.", "The layer that we call full hides 24% of the face, not counting the face's own groups, and has an opening 8.0 Å wide. One more molecule can be added, and only our criterion on its energy stops the layer there."]}}}, "precursor_on_a_full_layer": {"Mo(110)": {"cell": "1.54 nm², with 158 atoms in the slab and its layer, 2×2 k-points and a cutoff of 540 eV", "whole_molecule": {"held_by": "no bond or hydrogen bond, going by distances", "shortest_distances_Å": {"its H to an inhibitor's H": 2.3}, "height_of_its_Mo_above_the_undisturbed_layer's_highest_heavy_atom_Å": 3.7, "bader_charge_of_the_bound_molecule_e": 0.06, "binding_energy_eV": {"r²SCAN+rVV10": -0.74, "rev-vdW-DF2": -0.64, "optB88-vdW": -0.93, "spread": "0.29 eV (39%)"}, "vibrations": "estimated", "desorption": {"log10_prefactor_per_second_at_250_C": 18.4, "log10_rate_constant_per_second": {"r²SCAN+rVV10": [10.9, 12.4, "at once"], "rev-vdW-DF2": [12.1, "at once", "at once"], "optB88-vdW": [8.7, 10.6, 11.8], "spread": [3.4, null, null]}}}, "other_reactions": [{"equation": "Mo(PhEt)₂ → C₁₆H₁₉Mo* + H*, by C–H scission", "r²SCAN+rVV10": {"reaction_energy_eV": 0.69}}]}, "SiO₂": "It wasn't calculated, since this layer isn't shown to stay at any of these temperatures, by any of the methods."}, "precursor_on_a_layer_with_one_molecule_missing": {"Mo(110)": {"cell": "1.54 nm², with 144 atoms in the slab and its layer, 2×2 k-points and a cutoff of 540 eV", "whole_molecule": {"held_by": "no bond or hydrogen bond, going by distances", "shortest_distances_Å": {"its H to an inhibitor's H": 2.0}, "height_of_its_Mo_above_the_undisturbed_layer's_highest_heavy_atom_Å": 2.9, "bader_charge_of_the_bound_molecule_e": 0.15, "binding_energy_eV": {"r²SCAN+rVV10": -0.94, "rev-vdW-DF2": -0.79, "optB88-vdW": -1.11, "spread": "0.32 eV (34%)"}, "vibrations": "estimated", "desorption": {"log10_prefactor_per_second_at_250_C": 18.4, "log10_rate_constant_per_second": {"r²SCAN+rVV10": [8.6, 10.5, 11.8], "rev-vdW-DF2": [10.3, 11.9, 12.9], "optB88-vdW": [6.6, 8.9, 10.4], "spread": [3.7, 3.0, 2.5]}}}, "fastest_reaction_by_r²SCAN+rVV10_at_250_C": {"equation": "Mo(PhEt)₂ → C₁₆H₁₉Mo* + H*, by C–H scission", "sort": "scission of one of its C–H bonds", "lengths_at_its_top_Å": {"C–H, parting": 1.45}, "reaction_energy_eV": {"r²SCAN+rVV10": -1.31, "rev-vdW-DF2": -1.05, "optB88-vdW": -1.25, "spread": "0.26 eV (20%)"}, "vibrations": "estimated", "log10_prefactor_per_second_at_250_C": 12.5}, "other_reactions": [{"doubts": ["Its top is a structure with the precursor's bonds to the surface held as at the start of the learned potential's path, which was the highest point on its way in.", "Some of these results are doubtful; see the notes after them."], "r²SCAN+rVV10": {"reaction_energy_eV": -0.47}, "notes_on_the_results": {"doubts": ["Its top is a constrained structure, and no saddle.", "Other bonds changed too, or an inhibitor was pushed up, and the energies include that."]}}]}, "SiO₂": "It wasn't calculated, since this layer isn't shown to stay at any of these temperatures, by any of the methods."}, "comparison": {"about": "These are calculated steps on ideal slabs, and no forecast of whether or where a film grows, even where the methods agree. A rule that we built on such steps called 22 of 50 published cases of selective deposition rightly (44%), where always saying “no selectivity” gets 25. What follows comes from the same states as the rates above. The precursor's uptake is how often an empty site gains it for at least a second. Where the bound molecule stays that long, every collision is assumed to count, less any that a calculated saddle before that state turns back. Otherwise it's the collisions times the chance of its likeliest reaction that leaves its central atom there. It has a range where a product can fall back or carry that atom off, or where the whole molecule, if it ignored its neighbours, would fill most sites but leaves within a second, as the further step that uses that state up takes a second or no time. Where r²SCAN+rVV10 has a by-product leave within that second, its calculated exit is the further step, and gives no range. By our own criterion the inhibitor stays where a lone molecule takes the layer's form within 100 s at 100 Pa, and then can't return to the gas within a second. A form that loses an H to a metal, or an acidic one to a bare metallic nitride's N or a metal's adsorbed O (whose hop to the metal is assumed), stays instead unless it's over 0.2 eV uphill in free energy, with that H adsorbed or gone as H₂ at 0.1 Pa, and always where we lack the H's energy. The layer is then taken to be complete, unless heat removes one of its molecules, or takes one over the top of a scission on a metal (other than a β hydrogen's), within a second, which may only thin it, and the precursor then has no rate. Nor has it where a form that wouldn't last crosses such a top, or loses one of two fragments other than H, sooner than it returns to the gas. Otherwise, where no form stays the surface is taken to be clean, though a few molecules may still break there, and where only another form does, whose layer wasn't calculated, the precursor has no rate. A layer is full by our own cut-off on what a further molecule gains, and a missing molecule's site is as it was before the inhibitor came. Further bonds, cross-links and reactions of a molecule's leftover ligands are left out, and only a few sorts of loss were searched. A form that has given off a by-product is assumed not to return, though on a hydroxylated oxide it might, by taking a neighbouring OH's proton.", "the_inhibitor's_fate": {"Mo(110)": {"note": "These leave out its decomposition, which has no calculated rate.", "r²SCAN+rVV10": ["stays unless it decomposes", "stays unless it decomposes", "stays unless it decomposes"], "rev-vdW-DF2": ["stays unless it decomposes", "stays unless it decomposes", "stays unless it decomposes"], "optB88-vdW": ["stays unless it decomposes", "stays unless it decomposes", "stays unless it decomposes"]}, "SiO₂": {"r²SCAN+rVV10": ["reacts too slowly to stay", "doesn't stay", "doesn't stay"], "rev-vdW-DF2": ["reacts too slowly to stay", "doesn't stay", "doesn't stay"], "optB88-vdW": ["reacts too slowly to stay", "doesn't stay", "doesn't stay"], "HSE06-D3(BJ)": ["reacts too slowly to stay", "doesn't stay", "doesn't stay"], "ωB97M-V": ["reacts too slowly to stay", "reacts too slowly to stay", "doesn't stay"]}}, "log10_of_the_precursor's_uptake_on_Mo(110)_over_that_on_SiO₂": {"without the inhibitor": {"r²SCAN+rVV10": ["5.9 to 7.4", "5.9 to 9.7", "5.9 to 11.3"], "rev-vdW-DF2": ["6.5 to 8.9", "6.4 to 10.9", "6.3 to 12.3"], "optB88-vdW": ["0.0 to 3.2", "2.0 to 6.3", "2.6 to 8.4"], "spread": [6.5, 4.6, 3.9]}}, "at_250_C": {"the inhibitor": "By r²SCAN+rVV10, on Mo(110) the inhibitor stays unless it decomposes, and on SiO₂ it doesn't stay. On Mo(110) the layer's form comes from scission of its O–H bond, but a lone molecule mostly reacts by scission of one of its C–H bonds, from which no way to that form was calculated. On Mo(110) no rate is given for the layer's loss by heat. On SiO₂ the inhibitor would react in about 10^3.6 s, so a longer dose or a slightly lower barrier would leave some of it. The film's own surface is like Mo(110), so in this model further doses of the inhibitor would fare on the film as they do there.", "without the inhibitor": "By r²SCAN+rVV10, on Mo(110) the precursor binds by 4.0 eV and stays, and is assumed to be taken up at every collision, which is an upper limit, as any barrier on its way in is left out. On Mo(110) its bound state already has a bond far longer than in the gas, and so is partly reacted. On SiO₂ the precursor is taken up by reacting (O–H* + Mo(PhEt)₂ → O–Mo(PhEt)(PhEt·H)*), at very roughly 10^-6 s⁻¹, or at very roughly 10^-2 s⁻¹ if that product, which can fall back, is used up at once. On SiO₂ the top is approximate, so the rate is rough. On SiO₂ that reaction may have an easier way than the one that is given, so the rate may be too low. Its calculated uptake is at least tenfold faster on Mo(110) by all 3 methods."}}, "run_times": {"about": "Measured hours of all the calculations that this pair draws on, most of which other records share. A card is a GPU.", "programs": ["dft", "dft", "PET-MAD-S 1.6.0", "dft-python", "simple-dftd3 1.7"], "r²SCAN+rVV10": {"core_hours": 1854.24, "card_hours": 0.91}, "rev-vdW-DF2": {"core_hours": 225.98}, "optB88-vdW": {"core_hours": 215.46}, "HSE06-D3(BJ)": {"core_hours": 0.23, "card_hours": 0.14}, "ωB97M-V": {"core_hours": 0.67, "card_hours": 0.24}, "searches, and other runs": {"core_hours": 589.02, "card_hours": 0.34}}}